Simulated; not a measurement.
{"formula": "Rh5Ga4Ge", "space_group": "P4/mmm", "property": "Bader charges", "method": {"name": "r²SCAN, with Bader's analysis of the density", "program": "our DFT code", "known_error": "In our tests on over 100 crystals, our DFT code's and VASP's mean charges of an element differed by 0.01 e in the median, and by about 0.3 e at most, in perchlorates, where our DFT code's match a calculation with all the electrons."}, "notes": ["Sites are numbered by element in the order of the structure's list, and are given only where an element's atoms differ by 0.05 e or more.", "A Bader charge is not an oxidation state: in a salt it's usually smaller, and in an alloy it also counts how the atoms share the space.", "Our own script averages the atoms' charges, and gives any maximum of the density on a bond between two like atoms of a non-metal or metalloid to those atoms.", "Electrons between the atoms, as in an electride, count as an atom's unless the density has a maximum there."], "structure": {"cell": {"a": 2.95, "c": 15.716}, "sites": [["Rh", "1a", 0, 0, 0], ["Rh", "2g", 0, 0, 0.1963], ["Rh", "2g", 0, 0, 0.3978], ["Ga", "2h", 0.5, 0.5, 0.0984], ["Ga", "2h", 0.5, 0.5, 0.2957], ["Ge", "1d", 0.5, 0.5, 0.5]], "relaxed_in": "r²SCAN", "starting_structure": "a calculated one from the Alexandria database"}, "values": {"mean_charges_e": {"Rh": -0.61, "Ga": 0.66, "Ge": 0.42}, "charges_of_unlike_sites_e": {"Rh1": -0.67, "Rh2": -0.67, "Rh3": -0.52}, "mean_basin_volumes_Å3": {"Rh": 16.1, "Ga": 10.9, "Ge": 12.6}}, "ground_state": {"method": "r²SCAN", "program": "our DFT code", "energy_above_hull_meV_per_atom": 63, "magnetic_order": "none"}, "run_times": {"this_property": ["Our DFT code, r²SCAN single point with Bader charges (10 atoms, 676 k-points): 27 s on 4 vCPUs (AMD EPYC)."]}}